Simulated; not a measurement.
{"formula": "C22H10Cl4N2", "space_group": "P-1", "property": "spin–orbit splittings at the band edges", "method": {"name": "r²SCAN with spin–orbit coupling", "program": "dft", "known_error": "In our tests on 11 semiconductors with no atom heavier than tellurium, r²SCAN's split-off energies were typically 5% under the measured ones (in Carrier and Wei, arXiv:cond-mat/0403409), while its gaps are usually too narrow, and its spin splittings have had only one test against measurement (Sakano et al., arXiv:1205.3005)."}, "notes": ["The bands, and so the gap, were made self-consistent with spin–orbit coupling, with no atom moved.", "The crystal has an inversion, which with time reversal keeps every level twofold, so no band's spins are split.", "Coordinates of k are in the reciprocal axes of the conventional cell."], "caution": "The crystal's structure or ground state is in some doubt; see the notes after the results.", "structure": {"cell": {"a": 7.146, "b": 8.536, "c": 8.716, "alpha": 66.1, "beta": 70.74, "gamma": 75.93}, "sites": [["C", "2i", -0.0023, 0.4512, 0.1759], ["C", "2i", -0.0027, 0.3963, 0.3529], ["C", "2i", 0.0845, 0.383, 0.9117], ["C", "2i", 0.0845, 0.3315, 0.0857], ["C", "2i", 0.0825, 0.2346, 0.4356], ["C", "2i", 0.1713, 0.1645, 0.1757], ["C", "2i", 0.1724, 0.1182, 0.3452], ["C", "2i", 0.3342, 0.8467, 0.8654], ["C", "2i", 0.4167, 0.6716, 0.9331], ["C", "2i", 0.4289, 0.5992, 0.1063], ["C", "2i", 0.4884, 0.5716, 0.8262], ["H", "2i", 0.0748, 0.5142, 0.5789], ["H", "2i", 0.0841, 0.1934, 0.5704], ["H", "2i", 0.1498, 0.292, 0.844], ["H", "2i", 0.2374, 0.076, 0.1056], ["H", "2i", 0.2415, 0.9916, 0.4131], ["N", "2i", 0.2683, 0.9897, 0.81], ["Cl", "2i", 0.3414, 0.724, 0.2326], ["Cl", "2i", 0.4743, 0.6612, 0.6158]], "relaxed_in": "r²SCAN+rVV10", "starting_structure": "a measured one from the Crystallography Open Database"}, "values": {"r²SCAN_gap_without_the_coupling_eV": 1.47, "r²SCAN_gap_with_the_coupling_eV": 1.47, "valence_top_at": "zone-boundary point k = (0, 0.5, 0.5)", "conduction_bottom_at": "Γ", "valence_spin_splitting_meV": 0, "valence_spin_splitting_coefficient_α_eV_Å": 0, "conduction_spin_splitting_meV": 0, "conduction_spin_splitting_coefficient_α_eV_Å": 0}, "ground_state": {"method": "r²SCAN+rVV10", "program": "dft", "energy_above_hull_meV_per_atom": 347, "magnetic_order": "none"}, "notes_on_the_results": {"notes": ["Without the coupling, neither edge is a threefold level that lies clear of the other bands, so no split-off energy is given.", "The remaining notes are on the crystal's structure and ground state.", "In our tests on crystals of molecules, so narrow a gap in r²SCAN+rVV10 was typically 25 to 40% narrower than HSE06's, which may itself be too narrow."]}, "run_times": {"this_property": ["r²SCAN single point, 2 runs (38 atoms): 8 s (24 k-points) and 16 s (100 k-points) on 16 vCPUs (AMD EPYC).", "r²SCAN single point with band energies, 2 runs (38 atoms, 24 k-points): 11 s (bands at 29 k-points) and 13 s (bands at 124 k-points) on 16 vCPUs (AMD EPYC).", "r²SCAN+SOC single point with band energies (38 atoms, 24 k-points, with a search for the band edges over many further k-points): 16 s on 16 vCPUs (AMD EPYC).", "Together these used 17 vCPU-minutes."]}}